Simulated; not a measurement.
{"formula": "RhCuSb6", "space_group": "C2/m", "property": "electric field gradients and quadrupole couplings", "method": {"name": "r²SCAN+rVV10", "program": "dft", "known_error": "In our tests on 74 crystals, 83 quadrupole couplings of various elements lay typically 10% from the measured ones, and within 25% four times in five, though small ones can be far off."}, "notes": ["The gradients are for atoms at rest. Vzz is the tensor's principal value of largest size. A coupling is the size of eQVzz/h, for the isotope's tabulated quadrupole moment Q (Stone, IAEA, INDC(NDS)-0833, 2021). A site's number counts its element's sites in the structure's order.", "Spin–orbit coupling is left out, which can move the gradients at and beside Sb. In our tests it moved some heavy elements' by next to nothing, and Bi's in Bi₂Se₃ by over half."], "caution": "Some of these results are doubtful; see the notes after them.", "values": {"sites": {"Rh": {"Vzz_1e21_V_per_m2": -1.59, "asymmetry": 0.88}, "Cu": {"Vzz_1e21_V_per_m2": 0.56, "asymmetry": 0.61, "Vzz_axis": "towards a neighbouring Sb", "isotope": "63Cu", "quadrupole_coupling_size_MHz": 2.97, "highest_NQR_line_MHz": 1.58}, "Sb1": {"Vzz_1e21_V_per_m2": 5.97, "asymmetry": 0.14, "isotope": "121Sb", "quadrupole_coupling_size_MHz": 78.4, "highest_NQR_line_MHz": 23.4}, "Sb2": {"Vzz_1e21_V_per_m2": -18.5, "asymmetry": 0.92, "isotope": "121Sb", "quadrupole_coupling_size_MHz": 243, "highest_NQR_line_MHz": 65.1}, "Sb3": {"Vzz_1e21_V_per_m2": -13.2, "asymmetry": 0.64, "isotope": "121Sb", "quadrupole_coupling_size_MHz": 173, "highest_NQR_line_MHz": 48.6}, "Sb4": {"Vzz_1e21_V_per_m2": -11.7, "asymmetry": 0.83, "isotope": "121Sb", "quadrupole_coupling_size_MHz": 154, "highest_NQR_line_MHz": 41.9}}}, "structure": {"cell": {"a": 13.166, "b": 9.287, "c": 9.348, "beta": 134.68}, "sites": [["Rh", "4e", 0.25, 0.25, 0], ["Cu", "4f", 0.25, 0.25, 0.5], ["Sb", "4i", 0.1531, 0, 0.3111], ["Sb", "4i", 0.1613, 0, 0.0096], ["Sb", "8j", 0.0015, 0.3444, 0.8444], ["Sb", "8j", 0.1543, 0.158, 0.6568]], "relaxed_in": "r²SCAN+rVV10", "starting_structure": "a calculated one from the Alexandria database"}, "ground_state": {"method": "r²SCAN+rVV10", "program": "dft", "energy_above_hull_meV_per_atom": 76, "magnetic_order": "none"}, "notes_on_the_results": {"notes": ["At Cu, a coarser mesh of k-points changes the gradient by 13%.", "By Löwdin's projections, Cu's d orbitals hold 9.68 electrons, and dxy + dx²−y² − (dxz + dyz)/2 − dz² is +0.02, with z along the axis of Vzz. These counts move charge from anions to cations, so they compare only between sites with like neighbours, and to about 0.03 electron. A positive imbalance makes Vzz more positive, but uneven p orbitals, which aren't counted, often outweigh it.", "At Rh, Sb1, Sb2, Sb3 and Sb4, a coarser mesh of k-points may change the gradient by up to a quarter, or by 0.04 × 10²¹ V/m² where it is small.", "Where the asymmetry is near 1, Vzz's sign and axis say little."]}, "run_times": {"this_property": ["r²SCAN+rVV10 single point with electric field gradients, 2 runs (16 atoms): 33 s (6×6×6 k-mesh) and 35 s (500 k-points) on 16 vCPUs.", "r²SCAN+rVV10 single point (16 atoms, 6×6×6 k-mesh): 69 s on 16 vCPUs (Intel Xeon).", "Together these used 37 vCPU-minutes."]}}